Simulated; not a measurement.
{"formula": "Ca12Co7FeO24", "space_group": "P2", "property": "refractive index and optical absorption", "method": {"name": "r²SCAN+U by independent particles, moved to HSE06's gap, without excitons, local fields, phonons or spin–orbit coupling", "program": "dft", "known_error": "We have no test on magnets, and in our tests on 54 other crystals with direct gaps over 1.2 eV, it missed the refractive index measured below the gap by 3% on average."}, "notes": ["In a magnet one shift for all transitions is crude, and those within an ion's own shell, which colour many such crystals, are missing.", "The onsets share the error of HSE06's gap. In our tests on 44 magnetic insulators of 3d metals, HSE06 missed the measured gap, mostly an edge of absorption, by 0.7 eV on average, and was usually too wide.", "The remaining notes are on the crystal's structure and ground state.", "In our tests on oxides, the gap in r²SCAN with a U missed measured ones by 0.5 eV on average, and was about as often too wide as too narrow.", "r²SCAN+U can choose the wrong magnetic order, or give one to a crystal that really has none."], "caution": "The crystal's structure or ground state is in some doubt; see the notes after the results.", "values": {"refractive_index_at_long_wavelengths": 2.12, "electronic_permittivity": 4.51, "refractive_index_at_589_nm": 2.23, "refractive_index_at_589_nm_by_polarisation": {"along b": 2.12, "at 34° from a": 2.12, "at 37° from c": 2.42}, "birefringence_at_long_wavelengths": 0.216, "birefringence_at_589_nm": 0.294, "abbe_number": null, "onset_of_direct_absorption_at_1_per_μm_eV": 2.78, "onset_above_band_gap_eV": 0.18, "onset_of_direct_absorption_at_10_per_μm_eV": 3.41, "direct_absorption_at_589_nm_per_μm": 0, "efficiency_of_an_ideal_solar_cell_0.5_μm_thick_by_direct_absorption_percent": 7.4}, "structure": {"cell": {"a": 6.254, "b": 9.066, "c": 8.692, "beta": 93.52}, "sites": [["Ca", "1a", 0, 0, 0], ["Ca", "1b", 0, 0.5006, 0.5], ["Ca", "1c", 0.5, 0.7674, 0], ["Ca", "1d", 0.5, 0.2652, 0.5], ["Ca", "2e", 0.1295, 0.8167, 0.6866], ["Ca", "2e", 0.1312, 0.3162, 0.1881], ["Ca", "2e", 0.3685, 0.9505, 0.3123], ["Ca", "2e", 0.369, 0.4502, 0.8137], ["Co", "1a", 0, 0.6277, 0], ["Co", "1b", 0, 0.1279, 0.5], ["Co", "1c", 0.5, 0.1392, 0], ["Co", "2e", 0.25, 0.1338, 0.7501], ["Co", "2e", 0.249, 0.6341, 0.25], ["Fe", "1d", 0.5, 0.635, 0.5], ["O", "2e", 0.0406, 0.5685, 0.7725], ["O", "2e", 0.0404, 0.0694, 0.2718], ["O", "2e", 0.1591, 0.2975, 0.6248], ["O", "2e", 0.1588, 0.797, 0.1245], ["O", "2e", 0.2168, 0.2327, 0.9417], ["O", "2e", 0.2123, 0.7335, 0.4411], ["O", "2e", 0.2845, 0.5352, 0.0585], ["O", "2e", 0.2833, 0.0353, 0.5584], ["O", "2e", 0.343, 0.4697, 0.3752], ["O", "2e", 0.3411, 0.9702, 0.8753], ["O", "2e", 0.4597, 0.1981, 0.228], ["O", "2e", 0.4599, 0.6997, 0.7245]], "relaxed_in": "r²SCAN+U (U = 2.3 eV on Co and 2.5 eV on Fe)", "starting_structure": "a calculated one from the Materials Project"}, "ground_state": {"method": "r²SCAN+U", "program": "dft", "energy_above_hull_meV_per_atom": 21, "magnetic_order": "ferrimagnetic", "kind_of_order_is_decided_in_this_method": false}, "notes_on_the_results": {"notes": ["Every transition is moved up by 1.15 eV, which makes the least direct gap 2.60 eV, as in HSE06. That is also its band gap, to within 0.02 eV. The calculated cell is nearly 2 copies of a smaller one, whose bands it folds together, so the least direct gap here may be an indirect gap of that smaller cell.", "The transition across r²SCAN+U's least direct gap, at Γ in this cell's folded zone, is forbidden or nearly so: its Kane energy 2|p|²/m is under 0.01 eV. The first transition at that point whose mean Kane energy is 1 eV or more lies 2.60 eV higher.", "Some polarisation reaches 1 per μm at 2.73 eV, and at 3.11 eV all of them do, a spread of 0.38 eV. The first polarisation lies at 25° from c and the last at 24° from a, 88° apart.", "Up to 10 eV, the mean ε₂, smoothed by 0.1 eV, has peaks of 1.7 at 3.6 eV, 4.4 at 5.9 eV and 4.5 at 7.5 eV.", "The mean index rises by 0.1084 from 656 to 486 nm, for an Abbe number of 11.3, which doesn't count, since the crystal absorbs at or near those wavelengths.", "Sunlight (AM1.5G) offers 5.1 mA/cm² above the band gap of 2.59 eV, of which a film 500 nm thick on a mirror, with no reflection at its front, absorbs 3.5. With only the radiative loss of a perfect absorber with that gap, a film's efficiency would be 7.4%.", "The remaining notes are on the crystal's structure and ground state.", "The magnetic order is undecided, since the lowest states are too close to rank with confidence.", "The gap depends on the order: in r²SCAN+U and on the same k-points, another state, with opposed spins and no net moment, has a gap that is 0.07 eV wider."]}, "run_times": {"this_property": ["HSE06 single point with band energies (44 atoms, 16 k-points, bands at 5 k-points, spin-polarised): 3.6 min on 32 vCPUs (Intel Xeon).", "r²SCAN+U single point with independent-particle optics (44 atoms, 72 k-points, 414 bands, k·p interpolation between the k-points, spin-polarised): 12 min on 16 vCPUs (Intel Xeon).", "r²SCAN+U single point with independent-particle optics (44 atoms, 72 k-points, 1 k-point for the optics, 154 empty bands, spin-polarised): 21 min on 16 vCPUs (Intel Xeon).", "Together these used 11 vCPU-hours."]}}